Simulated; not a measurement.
{"formula": "NaFeZr2F11", "space_group": "C2/m", "property": "effective masses", "method": {"name": "r²SCAN+U without spin–orbit coupling or phonons, as the bare bands' conductivity masses, averaged over each edge's carriers at 300 K", "program": "The DFT code and BoltzTraP2 26.3.1"}, "notes": ["A carrier's mass is the harmonic mean over directions.", "The distance to the next band is the least at one k-point, among the states within 0.1 eV of the edge.", "The masses are averaged over magnetic domains.", "The moments are held in their order, which a real crystal may have lost at 300 K. Another order, even of nearly the same energy, can halve or double a heavy mass.", "Values are capped at 50 mₑ. A heavier mass is only rough, and the interpolation's noise can make it far too light.", "These masses can depend strongly on the U, and with the same U two codes differed by a quarter in one of our tests. Real carriers in such a crystal may hop as small polarons, which are left out.", "The remaining notes are on the crystal's structure and ground state.", "In our tests on five chlorides and bromides, the gap in r²SCAN with a U was up to 1.5 eV too narrow. We have tested no fluoride, whose gap may be several eV too narrow.", "r²SCAN+U can choose the wrong magnetic order, or give one to a crystal that really has none."], "caution": "Some of these results are doubtful; see the notes after them.", "structure": {"cell": {"a": 9.152, "b": 6.764, "c": 7.823, "beta": 116.49}, "sites": [["Na", "2a", 0, 0, 0], ["Fe", "2c", 0, 0, 0.5], ["Zr", "4i", 0.4948, 0, 0.7654], ["F", "2d", 0, 0.5, 0.5], ["F", "4g", 0, 0.3294, 0], ["F", "4i", 0.2457, 0, 0.6514], ["F", "4i", 0.267, 0, 0.1068], ["F", "8j", 0.0188, 0.2078, 0.3094]], "relaxed_in": "r²SCAN+U (U = 2.5 eV on Fe)", "starting_structure": "a measured one from the Crystallography Open Database"}, "values": {"electron_mass_mₑ": 7.2, "electron_masses_by_direction_mₑ": {"along c": 3.5, "normal to the bc plane": 8.4, "along b": "over 50"}, "electron_density_of_states_mass_mₑ": 9.8, "effective_density_of_conduction_states_at_300_K_per_cm3": 7.8e+20, "distance_to_the_next_conduction_band_of_its_spin_eV": 0.01, "hole_mass_mₑ": "over 50", "hole_masses_by_direction_mₑ": {"along c": "over 50", "along b": "over 50", "normal to the bc plane": "over 50"}, "hole_density_of_states_mass_mₑ": 26, "effective_density_of_valence_states_at_300_K_per_cm3": 3.4e+21, "distance_to_the_next_valence_band_of_its_spin_eV": 2.03}, "ground_state": {"method": "r²SCAN+U", "program": "dft", "energy_above_hull_meV_per_atom": 3, "magnetic_order": "antiferromagnetic", "kind_of_order_is_decided_in_this_method": false}, "notes_on_the_results": {"notes": ["Electrons: 3.51 mₑ along c, 8.42 normal to the bc plane and 90 along b, with a harmonic mean of 7.24. Their density-of-states mass, with all bands and valleys, is 9.85 mₑ. At the edge's own wavevector, the next band of its spin lies 0.30 eV higher. Among the states within 0.1 eV of the edge, that vertical distance falls to about 0.01 eV.", "Holes: 190 mₑ along c, 250 along b and over 100000 normal to the bc plane, with a harmonic mean of 320. Their density-of-states mass, with all bands and valleys, is 26.1 mₑ. At the edge's own wavevector, the next band of its spin lies 2.08 eV lower. Among the states within 0.1 eV of the edge, that vertical distance falls to about 2.03 eV.", "The magnetic cell is twice as large as the crystal's primitive cell. That folds the bands, so the next band can be the same one, brought from another wavevector.", "The remaining notes are on the crystal's structure and ground state.", "The magnetic order is undecided, since the lowest states are too close to rank with confidence.", "The gap depends on the order: in r²SCAN+U and on the same k-points, another state, with a net moment of 4.0 μB per formula unit, has a gap that is 0.05 eV narrower."], "on_the_method": {"known_error": "We have no test on magnets or on bands as narrow as its electrons' and holes', whose masses depend strongly on the functional and the U, and whose real carriers often hop as small polarons."}}, "run_times": {"this_property": ["r²SCAN+U single point with band energies, 5 runs (30 atoms, 96 k-points, spin-polarised): from 43 s (bands at 71 k-points) to 1.7 min (bands at 320 k-points) on 16 vCPUs (AMD EPYC), summing to 6.9 min.", "BoltzTraP2, band interpolation and Boltzmann transport (30 atoms, 10 bands, 609 irreducible k-points): 10 s on 4 vCPUs (AMD EPYC).", "Together these used 1.8 vCPU-hours."]}}